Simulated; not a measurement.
{"formula": "NaAt·2H2O", "space_group": "P-1", "property": "relaxed structure and formation energy", "method": {"name": "r²SCAN+rVV10", "program": "our DFT code", "known_error": "On layered crystals in our tests, it missed measured formation enthalpies by 0.08 eV per atom and volumes by 1.9% on average."}, "notes": ["A learned potential took the relaxation's first steps, and DFT finished it. No distortion of lower symmetry was looked for, except any that an order of spins or orbitals brings, so the crystal may be unstable against one.", "The values with spin–orbit coupling rest on a further run, with no atom moved. All the others leave it out. In our tests on six compounds, our DFT code and VASP differed by 0.01 eV per atom on average in the coupling's effect on the formation energy.", "The hull is built from a list of measured and predicted phases of these elements, in the same method. Most of those were relaxed by a learned potential and then loosely by DFT, which in a few left the potential's cell as it was.", "The formation energy leaves out zero-point energy, which matters with so much hydrogen.", "A label such as O1 counts that element's sites, in the structure's order.", "Our list of phases has no other structure of this formula, so none was compared.", "Nearly all the compounds of At from which the hull is built are copies of like elements' compounds, so a missing competing phase is likelier than usual.", "Spin–orbit coupling, left out unless a result names it, is strong in At. In our r²SCAN tests it raised four astatides' formation energies by 0.2 eV per At atom, lowered KAtF₄'s by as much, and narrowed the astatides' gaps by up to 0.9 eV.", "Astatine has no stable isotope, so this crystal is radioactive.", "The gap in r²SCAN+rVV10 is typically 20 to 30% too narrow, by our tests.", "With spin–orbit coupling a gap in r²SCAN+rVV10 is usually too narrow, so it needn't be nearer the real one than the gap without."], "structure": {"cell": {"a": 5.896, "b": 7.218, "c": 7.253, "alpha": 109.75, "beta": 98.62, "gamma": 114.21}, "sites": [["Na", "2i", 0.1834, 0.3642, 0.0162], ["O", "2i", 0.2136, 0.7147, 0.2092], ["O", "2i", 0.3828, 0.5139, 0.7954], ["H", "2i", 0.2016, 0.7527, 0.3484], ["H", "2i", 0.2925, 0.3934, 0.6539], ["H", "2i", 0.3792, 0.8409, 0.2274], ["H", "2i", 0.3455, 0.6314, 0.7875], ["At", "2i", 0.1276, 0.8741, 0.7198]], "relaxed_in": "r²SCAN+rVV10", "before_relaxation": {"source": "a guess, made by putting other elements into another crystal's structure, with its cell estimated from like compounds, by learned potentials and a fit to DFT's volumes", "space_group": "P-1", "cell": {"a": 6.104, "b": 7.233, "c": 7.347, "alpha": 109.66, "beta": 98.74, "gamma": 114.73}, "sites": [["Na", "2i", 0.2099, 0.4019, 0.0364], ["O", "2i", 0.1916, 0.7355, 0.1997], ["O", "2i", 0.3817, 0.5091, 0.7873], ["H", "2i", 0.1886, 0.7832, 0.3393], ["H", "2i", 0.2715, 0.3823, 0.6529], ["H", "2i", 0.3425, 0.863, 0.2071], ["H", "2i", 0.3611, 0.6327, 0.7799], ["At", "2i", 0.1463, 0.8874, 0.7231]]}}, "values": {"formation_energy_eV_per_atom": -1.124, "energy_above_hull_meV_per_atom": 0, "band_gap_eV": 3.46, "gap_is_direct": false, "least_direct_gap_eV": 3.49, "density_g_per_cm3": 3.58, "volume_Å3_per_atom": 15.6, "magnetic_order": "none", "formation_energy_with_spin_orbit_eV_per_atom": -1.096, "band_gap_with_spin_orbit_eV": 2.8, "least_direct_gap_with_spin_orbit_eV": 2.8, "dimensions_of_bonding": 2, "is_polar": false, "nearest_neighbours_Å": {"O–H": 0.97, "Na–O": 2.34, "H–At": 2.66}, "neighbours": {"Na": "4 O at 2.34 to 2.41 Å and 2 At at 3.27 and 3.31 Å [NaO₄At₂ octahedron, angles 84 to 99°]", "O1 and O2": "2 H at 0.97 to 0.98 Å (103 to 105° apart) and 2 Na at 2.34 to 2.41 Å (Na–O–Na 95 to 96°)", "H1, H2, H3 and H4": "1 O at 0.97 to 0.98 Å", "At": "3 H (1 at 2.66, 1 at 2.68 and 1 at 2.70 Å) and 2 Na at 3.27 and 3.31 Å (Na–At–Na 91°)"}, "shortest_distances_of_other_pairs_Å": {"Na–Na": 3.49}, "lowest_mixture_of_other_formulas": [{"formula": "H2O", "space_group": "R-3", "share_of_atoms": 0.75, "formation_energy_eV_per_atom": -1.067, "structure_is_from": "the Materials Project"}, {"formula": "NaAt", "space_group": "Fm-3m", "share_of_atoms": 0.25, "formation_energy_eV_per_atom": -1.26, "structure_is_by_analogy": true}], "energy_above_that_mixture_meV_per_atom": -9}, "notes_on_the_results": {"notes": ["Through its 4 O, Na shares edges with 2 Na. That count leaves out At.", "The strongest bonds, judged by their lengths, form layers, and the shortest contact between those is H–At at 2.70 Å. Between atoms other than H it is O–At at 3.67 Å.", "The formation energy is relative to bcc Na, O₂ molecules, H₂ molecules and solid At₂ (a calculated form, as the solid has never been made).", "No moments survive from a start with parallel spins.", "The band gap is indirect, from a point near k = (−0.25, 0.53, 0.27) to Γ. The least direct gap lies at Γ. Here k is in the reciprocal axes of the conventional cell."]}, "run_times": {"relaxation_and_ground_state": ["The learned potential PET-MAD, first guess at the structure, which DFT may not use (16 atoms): 20 s on 4 vCPUs (Intel Xeon).", "Our DFT code, r²SCAN+rVV10 single point (16 atoms, 36 k-points, spin-polarised): 16 s on 16 vCPUs (AMD EPYC).", "Our DFT code, r²SCAN+rVV10 single point (16 atoms, 36 k-points): 18 s on 4 vCPUs (AMD EPYC).", "Our DFT code, r²SCAN+rVV10 relaxation, unconverged (16 atoms, 36 k-points, 31 steps): 3.1 min on 16 vCPUs (AMD EPYC).", "Our DFT code, r²SCAN+rVV10 relaxation, 2 runs (16 atoms, 2 steps): 16 s (48 k-points) and 28 s (175 k-points) on 16 vCPUs (AMD EPYC).", "Our DFT code, r²SCAN+rVV10 single point with band energies, 2 runs (16 atoms, 48 k-points): 8 s (bands at 22 k-points) and 13 s (bands at 155 k-points) on 16 vCPUs (AMD EPYC).", "Our DFT code, r²SCAN+rVV10+SOC single point with band energies, 2 runs (16 atoms, 36 k-points): 35 s (bands at 14 k-points) and 3.0 min (with a search for the band edges over many further k-points) on 16 vCPUs (AMD EPYC).", "Together these used 2.2 vCPU-hours."]}}